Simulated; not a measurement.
{"formula": "C6H6CdN4O4", "space_group": "P-1", "property": "Seebeck coefficient against doping and temperature", "of": {"carriers": "electrons"}, "method": {"name": "Boltzmann equation at a constant relaxation time, on r²SCAN's bands with spin–orbit coupling and without rVV10", "program": "The DFT code and BoltzTraP2 26.3.1", "known_error": "In our only tests with gaps over 1 eV in r²SCAN, on three oxides and TiCoSb, whose gaps reach 2.2 eV, it fell short of all 14 measured coefficients, typically by a third. Our checks add no k-points between the lines that a note describes, so a value can occasionally be off by several times what they show, above all where many bands cross near an edge, as in a supercell."}, "notes": ["Each mass is that of one parabolic band with as many electrons and the same conductivity or Seebeck coefficient.", "The values without an axis are for grains of all orientations side by side. In so low a symmetry the axes are the conductivity's principal ones, which are found anew at each doping and temperature.", "While one sign of carrier conducts, the coefficient depends on how the relaxation time changes with energy, and not on its length. The second set of values has scattering in proportion to the density of states, which in doped crystals missed measurements by more, nearly always falling short, and sometimes had the wrong sign.", "The highest power factor is sought among the dopings of 10¹⁷ to 10²¹ per cm³ that give the coefficient the carriers' own sign, and leave the Fermi level within 0.5 eV of the gap.", "Doping only moves the Fermi level in the static crystal's bands, which is crude at 10²¹ per cm³. Phonon drag and polarons are left out, and whether the crystal can be so doped or so heated isn't calculated.", "The remaining notes are on the crystal's structure and ground state.", "r²SCAN makes azides too stable beside N₂. So an azide can seem stable though the real one would release energy by giving off N₂.", "The gap in r²SCAN+rVV10 is typically 20 to 30% too narrow, by our tests."], "caution": "Some of these results are doubtful; see the notes after them.", "values": {"net_doping_per_cm3": [1e+18, 1e+19, 1e+20, 1e+21], "seebeck_coefficient_microvolt_per_K": {"300 K": [-693, -495, -296, -95], "600 K": [-731, -532, -334, -129], "900 K": [-763, -564, -366, -168]}, "seebeck_coefficient_with_scattering_by_density_of_states_microvolt_per_K": {"300 K": [-653, -455, -259, -76], "600 K": [-741, -543, -346, -163], "900 K": [-806, -608, -411, -226]}, "seebeck_coefficient_by_axis_microvolt_per_K": {"best conducting": {"300 K": [-700, -501, -303, -99], "600 K": [-724, -526, -326, -114], "900 K": [-736, -538, -338, -128]}, "second": {"300 K": [-662, -464, -266, -70], "600 K": [-761, -563, -368, -214], "900 K": [-875, -677, -480, -294]}, "third": {"300 K": [-685, -486, -288, -88], "600 K": [-746, -548, -346, -114], "900 K": [-725, -526, -326, -109]}}, "conductivity_over_relaxation_time_1e18_per_ohm_m_s": {"300 K": [0.0041, 0.041, 0.39, 3.0], "600 K": [0.0023, 0.023, 0.23, 1.8], "900 K": [0.0018, 0.017, 0.17, 1.5]}, "conductivity_over_relaxation_time_by_axis_1e18_per_ohm_m_s": {"best conducting": {"300 K": [0.0094, 0.094, 0.92, 7.2], "600 K": [0.0055, 0.055, 0.54, 4.3], "900 K": [0.0038, 0.038, 0.37, 3.1]}, "second": {"300 K": [0.0018, 0.018, 0.17, 1.1], "600 K": [0.00095, 0.0095, 0.093, 0.79], "900 K": [0.001, 0.01, 0.1, 1.1]}, "third": {"300 K": [0.00094, 0.0094, 0.09, 0.62], "600 K": [0.00058, 0.0058, 0.056, 0.42], "900 K": [0.00041, 0.0041, 0.04, 0.3]}}, "fermi_level_above_the_conduction_band_bottom_eV": {"300 K": [-0.16, -0.1, -0.04, 0.03], "600 K": [-0.37, -0.25, -0.13, 0.0], "900 K": [-0.58, -0.41, -0.23, -0.03]}, "conductivity_mass_in_electron_masses": {"300 K": [6.9, 6.9, 7.2, 9.5], "600 K": [12, 12, 12, 15], "900 K": [16, 16, 16, 19]}, "seebeck_mass_in_electron_masses": {"300 K": [4.7, 4.7, 4.6, 3.4], "600 K": [3.1, 3.1, 3.1, 2.5], "900 K": [2.7, 2.7, 2.7, 2.4]}, "highest_power_factor_over_relaxation_time_1e10_W_per_m_K2_s": {"300 K": 4.5, "600 K": 3.8, "900 K": 4.3}, "doping_at_that_power_factor_per_cm3": {"300 K": 3e+20, "600 K": 5e+20, "900 K": 7e+20}, "seebeck_coefficient_at_that_power_factor_microvolt_per_K": {"300 K": -191, "600 K": -198, "900 K": -194}, "gap_of_these_bands_eV": 2.71}, "structure": {"cell": {"a": 6.56, "b": 7.798, "c": 9.325, "alpha": 98.6, "beta": 99.16, "gamma": 106.94}, "sites": [["Cd", "1a", 0, 0, 0], ["Cd", "1c", 0, 0.5, 0], ["C", "2i", 0.1487, 0.3312, 0.2794], ["C", "2i", 0.1889, 0.2664, 0.5365], ["C", "2i", 0.2077, 0.3937, 0.4453], ["C", "2i", 0.2285, 0.3232, 0.6881], ["C", "2i", 0.2759, 0.5789, 0.512], ["C", "2i", 0.3111, 0.6313, 0.664], ["O", "2i", 0.0484, 0.1626, 0.2309], ["O", "2i", 0.2007, 0.4517, 0.2039], ["O", "2i", 0.3108, 0.5549, 0.8939], ["O", "2i", 0.3598, 0.1327, 0.988], ["N", "2i", 0.1185, 0.7968, 0.1213], ["N", "2i", 0.2917, 0.8626, 0.2057], ["N", "2i", 0.2828, 0.5035, 0.7492], ["N", "2i", 0.4596, 0.9285, 0.2864], ["H", "2i", 0.145, 0.1221, 0.4886], ["H", "2i", 0.2174, 0.234, 0.7665], ["H", "2i", 0.2997, 0.6833, 0.4459], ["H", "2i", 0.3589, 0.7719, 0.7231], ["H", "2i", 0.4022, 0.0816, 0.9007], ["H", "2i", 0.4697, 0.2549, 0.0296]], "relaxed_in": "r²SCAN+rVV10", "starting_structure": "a measured one from the Crystallography Open Database"}, "ground_state": {"method": "r²SCAN+rVV10", "program": "dft", "energy_above_hull_meV_per_atom": 327, "magnetic_order": "none"}, "notes_on_the_results": {"notes": ["The electrons are so heavy that they may hop rather than move in bands, which the calculation assumes.", "The bands have a gap of 2.71 eV, against a gap of 2.72 eV without spin–orbit coupling.", "Within 0.3 eV of their bottom, the conduction bands have minima at the zone-boundary point k = (0.5, −0.5, 0) (one valley) and at the zone-boundary point k = (0.5, 0, 0) (one valley, 0.18 eV higher). Here k is in the reciprocal axes of the conventional cell. Valleys with a barrier of under 15 meV between them count as one. Where two bands cross, the interpolation can make the crossing look like a valley.", "The sums count the calculated bands' states within 1.2 eV of the band edges, with BoltzTraP2's limit on the Fermi function's argument (fd._FD_XMAX) set to 60. For the second set, our script finds the mean squared velocity at each energy in bins of 0.005 meV, on up to eight randomly shifted k-meshes.", "BoltzTraP2 interpolated the bands from 708 k-points that symmetry leaves distinct, and misses further points near the edges by about 1 meV. The crystal's lattice planes lie up to 9.0 Å apart, so each k-point near a band edge was put on a line of 16 across the zone, at right angles to those planes. As a check, the sums were repeated with lines of half as many, and with a Fourier series that is smoother from one line to the next, each time with other random shifts. That changes the given tables of Seebeck coefficients and conductivities by 1% or less, with a coefficient's size taken as at least 86 μV/K and at most 500.", "The remaining notes are on the crystal's structure and ground state.", "The crystal's relaxation moved far from the starting structure."]}, "run_times": {"this_property": ["r²SCAN single point, 2 runs (42 atoms): 11 s (24 k-points) and 20 s (96 k-points) on 16 vCPUs (AMD EPYC).", "r²SCAN single point with band energies, 3 runs (42 atoms, 24 k-points): from 12 s (bands at 30 k-points) to 23 s (bands at 118 k-points) on 16 vCPUs (AMD EPYC), summing to 52 s.", "r²SCAN+SOC single point with band energies, 2 runs (42 atoms, 24 k-points): 48 s (bands at 50 k-points) and 65 s (bands at 67 k-points) on 16 vCPUs (Intel Xeon).", "r²SCAN+SOC single point with band energies, 3 runs (42 atoms, 24 k-points): from 2.4 min (bands at 213 k-points) to 5.4 min (bands at 212 k-points) on 16 vCPUs (Intel Xeon), summing to 12 min.", "BoltzTraP2, band interpolation and Boltzmann transport, 3 runs (42 atoms, 12 bands): from 8 s (356 irreducible k-points) to 13 s (708 irreducible k-points) on 4 vCPUs (AMD EPYC), summing to 32 s.", "BoltzTraP2, band interpolation and search for valleys (42 atoms, 12 bands, 77 irreducible k-points): 1 s on 4 vCPUs (Intel Xeon).", "Together these used 4.2 vCPU-hours."]}}